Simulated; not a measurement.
{"reaction": "TiF4 + H2S → TiF3(SH) + HF", "what": "Exchange of F in titanium tetrafluoride with H2S, in the gas", "ligands": {"SH": "sulfanyl"}, "about": "Each species is calculated as one uncharged molecule in vacuum, in its lowest form found, whatever its form in a real solid, liquid or vapour. Molecules are chosen to fill series, and some have never been made.", "series": ["Exchange of F in MF4 with H2S, in the gas", "Exchange of X in TiX4 with H2S, in the gas", "Exchange of F in TiF4 with a co-reactant, in the gas"], "method": {"program": "The DFT code, in Gaussian basis sets, with all electrons and scalar relativity (X2C).", "structures": "Shapes, conformers and spins were searched with the learned potential OrbMol-v2. The lowest few of each spin were then relaxed in PBE0-D3(BJ), which also gave the harmonic vibrations. That used x2c-TZVPPall on C and H, and the energies' basis on other atoms.", "energies": "Single points on those structures, each with a search for lower electronic states, in x2c-TZVPPall (quadruple zeta from K on) with added diffuse functions, and with no counterpoise correction. Open shells are unrestricted, and so is a singlet where that lowers it. Each species has the spin that is lowest in ωB97M-V, which is the main method. ωB97M(2) is a double hybrid.", "CCSD(T)": "On restricted Hartree–Fock orbitals, in x2c-TZVPPall, plus MP2's change on going to x2c-QZVPPall with added diffuse functions. Hf to Hg instead have cc-pwCVTZ-PP and cc-pwCVQZ-PP, with core potentials. The valence is correlated, with any shells just under it, and the rest is frozen. It isn't extrapolated to a complete basis.", "thermal_terms": "An ideal gas at 1 bar, of rigid rotors with PBE0-D3(BJ)'s unscaled harmonic vibrations. The entropy of modes under about 100 cm⁻¹ is damped by Grimme's formula. Only one conformer counts, so entropies and free energies of floppy molecules are rough. All the methods share these terms, and the spin–orbit shift.", "charges_and_bond_orders": "Intrinsic charges and spin populations come from the DFT code's own form of intrinsic atomic orbitals, and bond orders are Wiberg–Mayer indices in similar orbitals.", "spin_orbit_coupling": "Only degenerate radicals' first-order lowering is counted, from their PBE0 orbitals, or for a free atom from the DFT code's built-in PBE atom."}, "check_against_measurements": "This reaction counts as unchecked, as the check had too few cases like it. On 30 measured exchange enthalpies (nearly all the mean, per ligand, of replacing all of a centre's halides, methyls or hydrides with HF or water), ωB97M-V is off by a mean of 5 kJ/mol (11%), and passes the marks that were set beforehand.", "check_of_the_search": "Of 139 random reactions that were searched again, with 2.5 times the effort and other random starts, 0 of 263 species and 2 of 32 saddles came out over 4 kJ/mol lower. The largest fall in a barrier was 41 kJ/mol (13%). The reaction enthalpies moved by a mean of 0.1 kJ/mol (0.04%). That leaves out 1 whose repeat hadn't ended.", "products_less_reactants": {"enthalpy_at_298_K_kJ_per_mol": {"ωB97M-V": 88.3, "PBE0-D3(BJ)": 78.4, "r²SCAN-D4": 85.8, "ωB97M(2)": 85.2, "CCSD(T)": 80.2}, "agreement": "The 5 values agree on its sign. They span 10 kJ/mol, or 11% of ωB97M-V's.", "its_parts_kJ_per_mol": {"ωB97M-V electronic energy": 84.3, "spin–orbit shift": 0.0, "PBE0-D3(BJ) zero-point energy": 1.8, "heating to 298 K": 2.2}, "PBE0-D3(BJ)_entropy_at_298_K_J_per_mol_K": 17, "ωB97M-V_Gibbs_energy_at_1_bar_kJ_per_mol": {"298 K": 83, "500 K": 80, "700 K": 76}, "D3(BJ)_dispersion's_part_of_PBE0's_value_kJ_per_mol": -3.8}, "barrier": {"path": "One step, in the reactant's spin, in which one molecule of the co-reactant binds to the centre, and passes a hydrogen to the leaving ligand's donor atom. No other mechanism was searched, and one may be faster. Any complex of the two reactants isn't calculated here. Where a Lewis acid meets a base such as NH3 or H2O, the barrier from their complex can be higher by 100 kJ/mol or more.", "search": "It's the lowest found in 16 tries with the learned potential OrbMol-v2, refined in PBE0-D3(BJ). It was followed downhill to both sides in PBE0-D3(BJ) too.", "check_against_measurements": "This kind of step is unchecked, as the check had no such case. A check on 9 measured activation energies (of β-hydride elimination from alkyls of B, Al and Ga, and of the decay of SiH4, Si2H6 and GeH4) missed its marks, as only 5 gave a saddle in PBE0. With ωB97M-V added for such saddles, 9 of the same cases give one, and ωB97M-V is off by a mean of 10 kJ/mol (6.3%), and most on Si2H6, whose saddle lies under its products. Its changes between like molecules are 83% off, and too few are clear for a verdict.", "notes": ["In enthalpy the saddle lies below the separate products, so parting those takes more than this barrier."], "from_the_separate_reactants_to_the_saddle_without_tunnelling": {"enthalpy_at_298_K_kJ_per_mol": {"ωB97M-V": 84.1, "PBE0-D3(BJ)": 70.3, "r²SCAN-D4": 64.2, "ωB97M(2)": 83.4, "CCSD(T)": 82.1}, "agreement": "The 5 values agree on its sign. They span 20 kJ/mol, or 24% of ωB97M-V's.", "its_parts_kJ_per_mol": {"ωB97M-V electronic energy": 88.1, "spin–orbit shift": 0.0, "PBE0-D3(BJ) zero-point energy": 0.0, "heating to 298 K": -4.0}, "PBE0-D3(BJ)_entropy_at_298_K_J_per_mol_K": -132, "ωB97M-V_Gibbs_energy_at_1_bar_kJ_per_mol": {"298 K": 124, "500 K": 151, "700 K": 178}, "D3(BJ)_dispersion's_part_of_PBE0's_value_kJ_per_mol": -8.3}, "saddle_in_PBE0-D3(BJ)": {"imaginary_wavenumber_cm⁻¹": 640, "breaking": [{"bond": "S–H", "length_Å": 1.605, "order": 0.54}, {"bond": "Ti–F", "length_Å": 2.03, "order": 0.34}], "forming": [{"bond": "F–H", "length_Å": 1.166, "order": 0.34}, {"bond": "Ti–S", "length_Å": 2.527, "order": 0.58}], "moving_hydrogen's_intrinsic_charge_e": 0.31, "centre's_intrinsic_charge_e": 1.7, "atoms_Å": "Ti 0.000 0.000 0.000; F 0.910 -1.456 0.240; F 1.121 1.233 0.523; F -1.265 0.265 1.162; F -1.354 -0.905 -1.212; S 0.086 1.007 -2.316; H -0.993 -0.144 -2.019; H -0.706 2.030 -1.949"}}, "rates": {"method": "Transition-state theory for this one path, with no tunnelling or recrossing, for a free precursor molecule in 100 Pa of the co-reactant. It's capped where the step or its reverse would outrun the collisions of hard spheres 5 Å across. Where the two bind by over about 90 kJ/mol, most of the precursor can be held as their complex, and reacts more slowly than this. It's the forward rate alone, in the high-pressure limit, so a small molecule at a reactor's pressure can be far slower, and a surface far faster. The rates aren't checked against measurements, and an error of 10 kJ/mol changes one 8-fold at 300 °C. The methods share their entropies, whose error can be tenfold too, and isn't in the spread.", "200 °C": {"log10_of_the_rate_per_s": {"ωB97M-V": -6.3, "PBE0-D3(BJ)": -4.8, "r²SCAN-D4": -4.1, "ωB97M(2)": -6.2, "CCSD(T)": -6.1}, "spread_across_methods_in_powers_of_ten": 2.2, "in_ωB97M-V": {"set_by": "the saddle", "ΔH_kJ_per_mol": 85, "log10_of_the_prefactor_of_exp(−ΔH/RT)_per_s": 3.1}}, "300 °C": {"log10_of_the_rate_per_s": {"ωB97M-V": -4.6, "PBE0-D3(BJ)": -3.4, "r²SCAN-D4": -2.8, "ωB97M(2)": -4.5, "CCSD(T)": -4.4}, "spread_across_methods_in_powers_of_ten": 1.8, "in_ωB97M-V": {"set_by": "the saddle", "ΔH_kJ_per_mol": 86, "log10_of_the_prefactor_of_exp(−ΔH/RT)_per_s": 3.2}}, "400 °C": {"log10_of_the_rate_per_s": {"ωB97M-V": -3.4, "PBE0-D3(BJ)": -2.3, "r²SCAN-D4": -1.9, "ωB97M(2)": -3.4, "CCSD(T)": -3.3}, "spread_across_methods_in_powers_of_ten": 1.5, "in_ωB97M-V": {"set_by": "the saddle", "ΔH_kJ_per_mol": 87, "log10_of_the_prefactor_of_exp(−ΔH/RT)_per_s": 3.3}}}, "species": [{"species": "TiF4", "name": "titanium tetrafluoride", "formula": "F4Ti", "spin": "singlet", "starts_relaxed": {"by the learned potential": 16, "by DFT, until clearly higher": 3}, "in_PBE0-D3(BJ)": {"bonds_to_the_centre": [{"ligand": "F", "count": 4, "distances_Å": {"Ti–F": 1.741}, "bond_order": 0.9, "relaxed_force_constant_N_per_m": 475, "ligand's_intrinsic_charge_e": -0.45}], "angles_degrees": {"F–Ti–F": [109]}, "centre's_charge_e": {"intrinsic": 1.79, "Bader": 2.48}, "dipole_moment_D": 0.0, "highest_filled_level_eV": -12.5, "orbital_gap_eV": 9.49, "zero_point_energy_kJ_per_mol": 25.0, "entropy_at_298_K_J_per_mol_K": 307, "strongest_harmonic_infrared_bands_[cm⁻¹,km/mol]": [[219, 54], [805, 778]], "atoms_Å": "Ti 0.000 0.000 0.000; F 1.258 -0.965 -0.717; F 0.548 1.645 0.156; F -0.392 -0.633 1.573; F -1.415 -0.046 -1.013"}}, {"species": "H2S", "name": "hydrogen sulfide", "formula": "H2S", "smiles": "S", "spin": "singlet"}, {"species": "TiF3(SH)", "name": "trifluoro(sulfanyl)titanium", "formula": "HF3STi", "spin": "singlet", "starts_relaxed": {"by the learned potential": 24, "by DFT, until clearly higher": 3}, "in_PBE0-D3(BJ)": {"bonds_to_the_centre": [{"ligand": "F", "count": 3, "distances_Å": {"Ti–F": 1.745}, "bond_order": 0.89, "relaxed_force_constant_N_per_m": 455, "ligand's_intrinsic_charge_e": -0.45}, {"ligand": "SH", "count": 1, "distances_Å": {"Ti–S": 2.275}, "bond_order": 1.09, "relaxed_force_constant_N_per_m": 218, "ligand's_intrinsic_charge_e": -0.27}], "angles_degrees": {"F–Ti–F": [108, 112], "F–Ti–S": [106, 110]}, "centre's_charge_e": {"intrinsic": 1.61, "Bader": 2.32}, "dipole_moment_D": 0.9, "highest_filled_level_eV": -8.4, "orbital_gap_eV": 5.29, "zero_point_energy_kJ_per_mol": 41.9, "entropy_at_298_K_J_per_mol_K": 356, "strongest_harmonic_infrared_bands_[cm⁻¹,km/mol]": [[439, 54], [548, 25], [732, 162], [789, 204], [809, 212]], "atoms_Å": "Ti 0.000 0.000 0.000; F 1.305 0.850 0.787; F -0.394 -1.393 0.973; F -1.380 1.024 -0.262; S 0.661 -0.678 -2.069; H 1.678 -1.383 -1.534"}}, {"species": "HF", "name": "hydrogen fluoride", "formula": "HF", "smiles": "F", "spin": "singlet"}], "run_times": ["search over shapes, conformers and spins, with the learned potential OrbMol-v2, 4 runs (2 to 6 atoms): 10 to 24 s each on 4 vCPUs (AMD EPYC).", "PBE0-D3(BJ) relaxations and vibrations, in the DFT code, 4 runs (2 to 6 atoms): 4 to 300 s each on 4 vCPUs (AMD EPYC).", "single points in four functionals, with PBE0's charges and bond orders, in the DFT code, 5 runs (2 to 8 atoms): 9 to 75 s each on 4 vCPUs (AMD EPYC).", "CCSD(T) in a triple-zeta basis, and MP2 in a quadruple-zeta one, in the DFT code, 2 runs (5 to 6 atoms): 19 to 48 s each on 8 vCPUs (AMD EPYC).", "CCSD(T) in a triple-zeta basis, and MP2 in a quadruple-zeta one, in the DFT code, 2 runs (2 to 3 atoms): 3 to 7 s each on 4 vCPUs (AMD EPYC).", "search for the saddle point, with the learned potential OrbMol-v2 (8 atoms): 74 s on 4 vCPUs (AMD EPYC).", "PBE0-D3(BJ) saddle search and vibrations, in the DFT code (8 atoms): 675 s on 4 vCPUs (AMD EPYC).", "CCSD(T) in a triple-zeta basis, and MP2 in a quadruple-zeta one, in the DFT code (8 atoms): 65 s on 16 vCPUs (AMD EPYC)."]}